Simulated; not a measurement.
{"formula": "CoSeO3·H2O", "space_group": "P2_1/c", "property": "band gap and magnetic moments under pressure", "method": {"name": "r²SCAN+U+rVV10 (U = 2.3 eV on Co), from cells of slightly less and more volume with the shape and atoms relaxed, at 0 K", "program": "dft", "known_error": "In our tests of r²SCAN on nine mostly stiff crystals without moments, the gap's dE/d ln V was on average 1.0 eV from the measured one and its dE/dP 7 meV per GPa, though a soft crystal's error per GPa can be many times that, and those tests say nothing of a magnet's slopes."}, "notes": ["Its molecules, chains or layers are only weakly bound to one another, so the modulus, and any slope per GPa, is rough.", "The remaining notes are on the crystal's structure and ground state.", "In our tests on oxides, the gap in r²SCAN with a U missed measured ones by 0.5 eV on average, and was about as often too wide as too narrow.", "r²SCAN+U+rVV10 can choose the wrong magnetic order, or give one to a crystal that really has none."], "caution": "Some of these results are doubtful; see the notes after them.", "structure": {"cell": {"a": 5.657, "b": 4.761, "c": 13.16, "beta": 103.16}, "sites": [["Co", "4e", 0.2383, 0.1829, 0.2315], ["H", "4e", 0.0255, 0.7093, 0.612], ["H", "4e", 0.3015, 0.7348, 0.1279], ["Se", "4e", 0.3317, 0.7316, 0.9016], ["O", "4e", 0.0676, 0.5859, 0.827], ["O", "4e", 0.1789, 0.6163, 0.6118], ["O", "4e", 0.309, 0.0708, 0.8696], ["O", "4e", 0.4836, 0.0865, 0.6747]], "relaxed_in": "r²SCAN+U+rVV10 (U = 2.3 eV on Co)", "starting_structure": "a calculated one from the Materials Project"}, "values": {"gap_slope_with_pressure_meV_per_GPa": -29.0, "gap_slope_with_log_volume_eV": 0.79, "least_direct_gap_slope_with_log_volume_eV": 0.95, "log_moment_slope_with_log_volume": 0.03, "hydrostatic_bulk_modulus_GPa": 27.4}, "ground_state": {"method": "r²SCAN+U+rVV10", "program": "dft", "energy_above_hull_meV_per_atom": 8, "band_gap_eV": 3.52, "magnetic_order": "antiferromagnetic"}, "notes_on_the_results": {"notes": ["With 2% less and more volume (steps of 0.02 in ln V), and the shape and atoms relaxed, in the same magnetic order, the pressure changes by +0.62 and −0.48 GPa, which is a bulk modulus of 27.4 GPa. Each 1% of volume changes a by 0.13%, b by 0.09% and c by 0.72%, and the angles too.", "The r²SCAN+U+rVV10 gap changes by −17 meV when squeezed and by +15 meV when stretched, so dE/d ln V is 0.79 eV and dE/dP is −29.0 meV per GPa.", "The least direct gap changes by −22 meV when squeezed and by +16 meV when stretched, so its dE/d ln V is 0.95 eV and its dE/dP is −34.6 meV per GPa.", "The integral of the spin density's size, which is 0.37 μB per atom, changes by −0.05% when squeezed and by +0.05% when stretched, so d ln m/d ln V is 0.03.", "A slope of under 1 eV in the volume is within the method's error, so even its sign is unsure."]}, "run_times": {"this_property": ["r²SCAN+U+rVV10 relaxation in a fixed cell, 7 runs (32 atoms, 112 k-points, spin-polarised): from 52 s (2 steps) to 7.6 min (5 steps) on 16 vCPUs, summing to 23 min.", "r²SCAN+U+rVV10 single point with band energies, 3 runs (32 atoms, 112 k-points, bands at 56 k-points, spin-polarised): 58 to 90 s each on 16 vCPUs, summing to 3.9 min.", "Together these used 7.3 vCPU-hours."]}}